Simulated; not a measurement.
{"material": "amorphous Si₆₇Nb₂₁Zr₁₂ oxide", "family": "optical oxide films and glasses", "design": {"base": "Si", "second": "Nb", "second_percent": 21, "third": "Zr", "third_percent": 12, "fourth": null, "fourth_percent": 0}, "nominal_atomic_percent": {"Nb": 6.76, "O": 67.79, "Si": 21.58, "Zr": 3.86}, "method": "The learned potential PET-MAD-S 1.6 cooled 6 melts of about 99 atoms (starting temperature 3800 to 4300 K) at 83 to 95 K/ps, with its pressure corrected to DFT's, to 45% of their starting temperature, and then to 300 K in a few ps. r²SCAN+rVV10 then relaxed each glass's atoms and volume at 0 K. Springs kept the hot anions from pairing. So fast a quench leaves more disorder than a real glass has, and the composition may really crystallise or unmix. VASP then calculated the cells in r²SCAN+rVV10 at one k-point, without spin. A cell counts as relaxed if no force is over 0.15 eV/Å. A learned potential proposes how the ions follow a strain or a field, and directions in which it slides are pinned. That can leave one cell's modulus a fifth too high. The moduli are Voigt's averages, an upper bound. Neighbours are counted within 1.32 times the cation's usual distance to its three nearest anions, and their means are over the cations. The mean bond length averages each kind of bond's median. The formation energy is from the elements' crystals and molecules, whose runs had their own cutoff and k-meshes, with no correction. The electrons' responses are plain r²SCAN's. The spectrum is of independent electrons on a finer mesh, with the empty bands raised by HSE06's shift. Tauc's line is fitted where α is 30,000 to 200,000 per cm, and no gap is given where it ends well below the cells' lowest transitions. The index is at 633 nm, from ε∞ in a finite field, with that spectrum's dispersion.", "check_against_measurements": {"summary": "Against measurements on dense films and bulk glasses of oxides and oxynitrides, this method's mean error, and its root-mean-square error in a change, were: density 1% low and 5% (45 cases); Young's modulus 18% low and 21% (29 cases); index 1% high and 3% (34 cases); dielectric constant κ 3% low and 37% (76 cases); Tauc gap 13% low and 23% (31 cases, and 1 with no value). Over amorphous materials of all sorts, they were 1% high and 2% for 50 bond lengths, and 1% high and 13% for 53 coordination numbers. No formation energy or thermal conductivity was compared.", "properties": {"density": {"bar": "met", "least_change_taken_as_resolved": "12%"}, "Young's modulus": {"bar": "missed, with an error in a change of 21% (23% among films), against a bar of 11% and 64% for predicting no change", "least_change_taken_as_resolved": "26%"}, "refractive index": {"bar": "missed, with an error in a change of 4.1% among films, against a bar of 3.5% and 19% for predicting no change", "least_change_taken_as_resolved": "7%"}, "dielectric constant κ": {"bar": "missed, with an error in a change of 37% (45% among films), against a bar of 15% and 90% for predicting no change", "least_change_taken_as_resolved": "57%"}, "Tauc gap": {"bar": "missed, with an error in a change of 23%, against a bar of 9% and 39% for predicting no change", "least_change_taken_as_resolved": "26%"}, "mean bond length": {"bar": "missed, with an error in a change of 2.7% among films, against a bar of 2% and 22% for predicting no change", "least_change_taken_as_resolved": "4%"}, "mean coordination number": {"bar": "missed, with an error in a change of 13% (15% among films), against a bar of 10% and 69% for predicting no change", "least_change_taken_as_resolved": "17%"}}}, "density_g_per_cm3": {"mean": 2.923, "standard_error": 0.035, "cells": 6}, "youngs_modulus_gpa": {"mean": 56.841, "standard_error": 3.675, "cells": 6}, "refractive_index": {"mean": 1.653, "standard_error": 0.014, "cells": 4}, "static_dielectric_constant": {"mean": 6.494, "standard_error": 0.397, "cells": 4}, "tauc_gap_ev": {"mean": 4.867, "standard_error": 0.07, "cells": 4}, "mean_coordination": {"mean": 4.356, "standard_error": 0.024, "cells": 6}, "mean_bond_length_angstrom": {"mean": 1.749, "standard_error": 0.003, "cells": 6}, "formation_energy_ev_per_atom": {"mean": -2.996, "standard_error": 0.011, "cells": 6}, "reuss_lower_bound_on_youngs_modulus_gpa": 47.797, "neighbours": {"Nb": {"O": {"number": 4.925, "median_distance_angstrom": 1.903}}, "O": {"Nb": {"number": 0.49, "median_distance_angstrom": 1.903}, "Si": {"number": 1.274, "median_distance_angstrom": 1.621}, "Zr": {"number": 0.306, "median_distance_angstrom": 2.034}}, "Si": {"O": {"number": 4.0, "median_distance_angstrom": 1.621}}, "Zr": {"O": {"number": 5.348, "median_distance_angstrom": 2.034}}}, "spectrum": {"note": "Near and below the gap it includes the defect states that so fast a quench leaves.", "photon_energy_ev": [3.9, 4.4, 4.9, 5.4, 5.9, 6.4, 6.9, 7.4, 7.9], "epsilon_2": [0.0, 0.0, 0.022, 0.266, 0.923, 1.409, 1.763, 1.848, 1.894]}, "notes_on_the_results": {"remarks": ["HSE06's highest filled and lowest empty levels at Γ, which may be a defect's, lie 4.89, 4.84, 4.61, 4.92 eV apart in the cells. It puts the six levels on each side of the gap 1.17 eV further apart, on average, than r²SCAN does.", "Tauc's line is fitted to the cells' mean r²SCAN spectrum of independent electrons, raised by that much, where α is 30,000 to 200,000 cm⁻¹. α first reaches 10,000 cm⁻¹ at 5.10 eV and 100,000 cm⁻¹ at 5.75 eV.", "The cells' own indices are 1.653, 1.640, 1.690, 1.628, and those cells' mean density is 2.895 g/cm³."]}, "run_times": ["melt and quench on the learned potential PET-MAD-S 1.6 (with VASP's single points, to correct its pressure), 6 runs (96 to 103 atoms): 3,227 to 9,512 s each on 4 vCPUs (AMD EPYC, Intel Xeon).", "r²SCAN+rVV10 relaxation in VASP, 6 runs (96 to 103 atoms): 293 to 1,537 s each on 16 vCPUs (AMD EPYC, Intel Xeon).", "r²SCAN response to a field in VASP, 4 runs (96 to 103 atoms): 1,282 to 3,443 s each on 16 vCPUs (AMD EPYC, Intel Xeon).", "r²SCAN response to a field in VASP (again, by damped steps, as the Born charges had missed their sum rule), 3 runs (96 atoms): 1,475 to 3,575 s each on 16 vCPUs (AMD EPYC, Intel Xeon).", "r²SCAN+rVV10 force constants in VASP, 4 runs (96 to 103 atoms): 624 to 1,210 s each on 16 vCPUs (AMD EPYC).", "r²SCAN+rVV10 elastic constants in VASP, 6 runs (96 to 103 atoms): 810 to 1,638 s each on 16 vCPUs (AMD EPYC).", "HSE06 levels in VASP, 4 runs (96 to 103 atoms): 163 to 248 s each on 16 vCPUs (AMD EPYC, Intel Xeon).", "r²SCAN optical spectrum in VASP, 4 runs (96 to 103 atoms): 522 to 1,001 s each on 16 vCPUs (AMD EPYC)."]}